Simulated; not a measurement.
{"formula": "Ag2GaAlTe4", "space_group": "I-4", "property": "self-trapping of a carrier as a small polaron", "of": {"carrier": "electron"}, "method": {"name": "r²SCAN+rVV10 supercell at one k-point, searched from several distortions in PBEsol, with the carrier's self-interaction avoided by taking its energy from an orbital of the distorted, neutral cell and its forces from a run with a twentieth of it", "program": "VASP 6.6.1, with our DFT code for the permittivities", "known_error": "In 34 cases in oxides and halides, of which only three were free holes, it agreed with measurement on whether a carrier traps itself."}, "notes": ["A starting distortion around a single atom was calculated for Ga, and for no other element.", "Only a few of the crystal's bonds and sites were distorted, so a trap elsewhere isn't ruled out.", "The values leave out spin–orbit coupling.", "The remaining notes are on the crystal's structure and ground state.", "r²SCAN+rVV10 puts Cu's and Ag's filled d levels too high, so such a compound's gap is typically 0.6 to 1.1 eV too narrow, and can close.", "With spin–orbit coupling a gap in r²SCAN+rVV10 is usually too narrow, so it needn't be nearer the real one than the gap without."], "structure": {"cell": {"a": 6.339, "c": 12.021}, "sites": [["Ag", "2a", 0, 0, 0], ["Ag", "2c", 0, 0.5, 0.25], ["Ga", "2b", 0, 0, 0.5], ["Al", "2d", 0, 0.5, 0.75], ["Te", "8g", 0.2305, 0.25, 0.6254]], "relaxed_in": "r²SCAN+rVV10", "starting_structure": "a calculated one from the Open Quantum Materials Database"}, "values": {"trapping_energy_eV": 0.0}, "ground_state": {"method": "r²SCAN+rVV10", "program": "our DFT code", "energy_above_hull_meV_per_atom": 1, "magnetic_order": "none"}, "notes_on_the_results": {"notes": ["The supercell has 48 atoms, and its images lie 11.7 Å apart. In that cell, at one mean-value k-point, away from Γ, VASP relaxed one starting distortion with PBEsol, in which it never bound the electron, and then that one with r²SCAN+rVV10. In r²SCAN+rVV10, at that k-point, the undistorted cell's lowest empty orbital is 53% on Te, 37% on Ga and 10% on Ag, counting only what lies within spheres about the atoms, which would miss much of it if it is s-like.", "No self-trapped electron was found. From the likeliest starting structure it spread too far to count as localised in both functionals, even when the forces that it exerts on the atoms were artificially increased. So the trapping energy is given as 0. A large polaron, wider than the cell, isn't ruled out."]}, "run_times": {"this_property": ["Our DFT code, r²SCAN single point, 2 runs (8 atoms): 11 s (36 k-points) and 14 s (144 k-points) on 4 vCPUs.", "Our DFT code, r²SCAN single point with band energies, 2 runs (8 atoms, 36 k-points): 11 s (bands at 18 k-points) and 19 s (bands at 62 k-points) on 4 vCPUs (AMD EPYC).", "Our DFT code, r²SCAN DFPT Γ-point phonons, permittivity and Born charges with their ground state (8 atoms, 5×5×5 k-mesh, 7×7×7 k-mesh for the density and further k-points of its own for the field's response): 86 s on 16 vCPUs (AMD EPYC).", "pydefect, finite-size charge corrections, 2 runs: 2 s each on 4 vCPUs (Intel Xeon)."]}}